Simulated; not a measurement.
{"series": "Loss of Et from AlEtₙ as a radical, in the gas", "what_changes": "the number of ligands, n", "about": "These values are gathered from the members' own records, and the series may have further members that aren't given here. A pair of members is compared in the methods that have both. The methods disagree on it if two put it in opposite orders, each by more than any stated margin, and it's otherwise too close to tell if one is within that margin. Signs are counted likewise. A percentage is null where the mean size is within the margin. Agreement between methods doesn't show that they're right.", "quantities": [{"quantity": "the reaction's enthalpy at 298 K, in kJ/mol", "methods_and_checks": ["Single points, in Gaussian bases, on PBE0-D3(BJ) structures, with shared vibrational and spin–orbit terms. CCSD(T) is in a triple-zeta basis, with MP2's correction to quadruple zeta. A member may never have been made. The check that follows covers only the members that are marked as within it. On 36 measured main-group bond enthalpies (nearly all to H, halogens or alkyls, and none of them to Ga or In), ωB97M-V is off by a mean of 10 kJ/mol (3.1%), and passes the marks that were set beforehand."], "members": [{"member": "AlEt3", "ωB97M-V": 328.9, "PBE0-D3(BJ)": 302.2, "r²SCAN-D4": 290.0, "ωB97M(2)": 325.6, "CCSD(T)": 320.1}, {"member": "AlEt2", "ωB97M-V": 155.1, "PBE0-D3(BJ)": 173.5, "r²SCAN-D4": 175.0, "ωB97M(2)": 162.3, "CCSD(T)": 159.7}, {"member": "AlEt", "ωB97M-V": 278.2, "PBE0-D3(BJ)": 260.4, "r²SCAN-D4": 246.3, "ωB97M(2)": 276.8, "CCSD(T)": 269.1}], "agreement": {"margin": 4.0, "all methods": {"on_each_member's_sign": {"agree": 3, "disagree": 0}, "on_each_pair's_order": {"agree": 3, "disagree": 0}}, "PBE0-D3(BJ) against ωB97M-V": {"on_each_member's_sign": {"agree": 3, "disagree": 0}, "on_each_pair's_order": {"agree": 3, "disagree": 0}, "mean_difference": -8.7, "mean_absolute_difference_as_percent_of_the_mean_size": 8.3, "mean_absolute_difference_in_changes_between_members_as_percent_of_their_mean_size": 25.9}, "r²SCAN-D4 against ωB97M-V": {"on_each_member's_sign": {"agree": 3, "disagree": 0}, "on_each_pair's_order": {"agree": 3, "disagree": 0}, "mean_difference": -17.0, "mean_absolute_difference_as_percent_of_the_mean_size": 11.9, "mean_absolute_difference_in_changes_between_members_as_percent_of_their_mean_size": 33.8}, "ωB97M(2) against ωB97M-V": {"on_each_member's_sign": {"agree": 3, "disagree": 0}, "on_each_pair's_order": {"agree": 3, "disagree": 0}, "mean_difference": 0.833, "mean_absolute_difference_as_percent_of_the_mean_size": 1.6, "mean_absolute_difference_in_changes_between_members_as_percent_of_their_mean_size": 6.0}, "CCSD(T) against ωB97M-V": {"on_each_member's_sign": {"agree": 3, "disagree": 0}, "on_each_pair's_order": {"agree": 3, "disagree": 0}, "mean_difference": -4.43, "mean_absolute_difference_as_percent_of_the_mean_size": 3.0, "mean_absolute_difference_in_changes_between_members_as_percent_of_their_mean_size": 7.9}}}, {"quantity": "the length of the bond that breaks, in Å", "methods_and_checks": ["Relaxed in PBE0-D3(BJ), in the DFT code. On 33 measured gas-phase bond lengths, PBE0-D3(BJ) is off by a mean of 0.009 Å (0.5%), and passes the marks that were set beforehand."], "members": [{"member": "AlEt3", "PBE0-D3(BJ)": 1.967}, {"member": "AlEt2", "PBE0-D3(BJ)": 1.98}, {"member": "AlEt", "PBE0-D3(BJ)": 1.998}]}]}